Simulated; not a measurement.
{"formula": "MgCoRh2C", "space_group": "P4/mmm", "property": "plasma frequency and Fermi velocity", "method": {"name": "r²SCAN", "program": "The DFT code and BoltzTraP2 26.3.1", "known_error": "In our tests on 28 metals, its plasma frequencies missed the measured ones by 13% in the median and were mostly too high, most of all in the magnets Fe and FeSn, at 1.7 and 2.6 times the measured."}, "notes": ["BoltzTraP2 interpolated the bands from 293 irreducible k-points. The sums over the Fermi surface are at 300 K, without spin–orbit coupling. The plasma frequency is Drude's, unscreened. All electrons are taken to have one mean free path λ, which isn't calculated. Correlations that make electrons heavier are left out.", "These are the figures of the magnetic order that is given, and can change much with that order.", "The remaining notes are on the crystal's structure and ground state.", "r²SCAN puts the magnetic metals Cr, Fe and Co too low in energy beside many of their compounds, so one that has been made can seem unstable, most of all where that element is among its competing phases.", "r²SCAN can give a metal moments that are too large, or that the real one lacks, and can choose the wrong order."], "values": {"plasma_frequency_eV": 2.43, "rms_fermi_velocity_1e5_m_per_s": 2.75, "resistivity_times_mean_free_path_1e-16_ohm_m2": 24.1, "lowest_plasma_frequency_eV": 2.08, "highest_plasma_frequency_eV": 3.0, "resistivity_times_mean_free_path_along_best_axis_1e-16_ohm_m2": 17.2, "resistivity_times_mean_free_path_along_worst_axis_1e-16_ohm_m2": 30.2}, "structure": {"cell": {"a": 4.043, "c": 3.796}, "sites": [["Mg", "1a", 0, 0, 0], ["Co", "1c", 0.5, 0.5, 0], ["Rh", "2e", 0, 0.5, 0.5], ["C", "1d", 0.5, 0.5, 0.5]], "relaxed_in": "r²SCAN", "starting_structure": "a calculated one from the Alexandria database"}, "ground_state": {"method": "r²SCAN", "program": "dft", "energy_above_hull_meV_per_atom": 38, "magnetic_order": "antiferromagnetic"}, "notes_on_the_results": {"notes": ["The plasma frequency is 2.08 eV in the ab plane and 3.00 along c, with a root mean square of 2.43. On their own k-mesh, these sums have 0.37 states per eV and atom at the Fermi level.", "The resistivity times λ is 30.2 × 10⁻¹⁶ Ω m² in the ab plane and 17.2 along c, with a harmonic mean of 24.1."]}, "run_times": {"this_property": ["r²SCAN single point with band energies, 3 runs (10 atoms, 700 k-points, spin-polarised): from 18 s (bands at 293 k-points) to 29 s (bands at 320 k-points) on 16 vCPUs (AMD EPYC), summing to 66 s.", "BoltzTraP2, band interpolation and Boltzmann transport, 2 runs (10 atoms): 4 s (10 bands, 115 irreducible k-points) and 4 s (12 bands, 293 irreducible k-points) on 4 vCPUs (AMD EPYC).", "Together these used 18 vCPU-minutes."]}}